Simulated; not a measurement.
{"fragment": "Hf(NH2)CpCl", "formula": "HfC5H7NCl", "abbreviations": {"Cp": "cyclopentadienyl, C5H5"}, "face": "HfN(100)", "about": "Part of a network of reactions for the thermal atomic layer deposition of HfN on itself. The slab was cut from the crystal at rev-vdW-DF2's lattice (a = 4.529 Å), and is 6.9 Å thick, with its lowest 50% of atoms held and Hf and N outermost. In rev-vdW-DF2 it had the lowest surface energy of 6 endings with the film's own formula, of 6 low-index faces that aren't polar, each in its smallest cell. In rev-vdW-DF2's tests of this slab with Cl, CO and an adatom, a finer k-mesh than the energies' moved an energy of adsorption by up to 0.02 eV (1.1%), a wider cell (where the site was the same) by 0.01 eV (0.6%), and more held layers by 0.07 eV (3.0%), where the percentages are of those energies' mean size. Its low work function can bring the program's warning of density in the vacuum, but 7.5 Å more vacuum moved the energies of NH₃, NH₂ and Br by at most 0.001 eV (0.1% of their binding). Vibrations are taken on a rigid slab, so by the reduced mass the stretch of a bond to one of its N, other than H's, can be a quarter or more too low.", "method": "Plane-wave PAW DFT. rev-vdW-DF2 made the structures and vibrations, from starts that learned potentials proposed, and r²SCAN+rVV10, optB88-vdW and RPBE are single points on those structures. optB88-vdW is close kin to rev-vdW-DF2, so their agreement shows little, and RPBE has no dispersion, so it binds large fragments too weakly. A star marks what is adsorbed. Each fragment is alone in its cell on a clean face, where a film that grows is crowded and rough. Energies are electronic, with no zero-point energy unless they say so. The slab is Hf40N40, with its lowest 40 atoms held, in a cell of 1.03 nm² by 25 Å, with a dipole correction. Its k-mesh is 2×2 shifted for structures and 3×3 for energies, which are extrapolated from a Gaussian smearing of 0.2 eV. Each energy had a search for lower electronic states. rev-vdW-DF2's also tested for a magnet, and the other methods have spin only where it found one. Free molecules and solids were relaxed in rev-vdW-DF2 too, in cells and meshes of their own, and each method has one cutoff for them and the slab. Atoms count as bonded within 1.22 times the sum of their covalent radii plus 0.1 Å, and hollows of different stacking aren't told apart. Wavenumbers are with the slab held still, so by the reduced mass the stretch of a bond to one of its atoms is too low, by up to about half where that atom is much the lighter.", "search": "The learned potential PET-MAD relaxed 112 starts, which were made by docking it at random sites. It then tried 96 changes to the lowest. Another learned potential relaxed 144 more starts. DFT relaxed 4 of the proposed structures.", "known_errors": ["Against 9 binding energies of H, O and small molecules on Ru, Rh and Ir, derived from measurements, the mean absolute error was 0.33 eV (29% of the mean size) in rev-vdW-DF2, 0.49 (43%) in r²SCAN+rVV10, 0.33 (29%) in optB88-vdW and 0.29 (25%) in RPBE. In rev-vdW-DF2, all of them were too strong. RPBE's error is mostly that of NH₃ and two alkanes, which it binds too weakly or not at all. In rev-vdW-DF2, 7 differences between them of over 0.2 eV (0.61 on average) were 25% off, and 100% had the right sign. So rev-vdW-DF2 missed our pass mark (0.2 eV and 25%, with differences under 50% off and 85% right in sign). Trends between faces are barely tested. No measured case had a halogen, a precursor or a large ligand, or was on Mo or a compound.", "In all 26 whole reactions that were checked against tabulated enthalpies (of metal halides, carbonyls and RuO₄), all four methods put the way from the gaseous precursor to the film too far uphill, by a mean 1.6 to 1.9 eV a molecule (47% to 57% of the mean size). Their spread doesn't show this error, and how it's shared among the steps is unknown.", "A random 75 early fragments were searched again, about three times as hard and from another seed. In rev-vdW-DF2 that found a state over 0.1 eV lower (3% of a mean formation energy) in 6 of them, by at most 0.8 eV. The larger ones among them had had about 50 to 65 starts on PET-MAD, where later ones have 112."], "first_starts_that_became_something_else_on_PET-MAD": {"HfH(cyclo[CCHCHCHCH])(NH2)Cl*": 3, "Hf([CH]1[CH][CH]2[CH][CH]1[NH2]2)Cl*": 1, "Hf(cyclo[CHCHCHCHCHNH2])Cl*": 1}, "formation_energy_eV": {"reaction": "Hf(solid) + 5 CH4(g) + HCl(g) + NH3(g) → Hf(NH2)CpCl* + 8.5 H2(g)", "rev-vdW-DF2": 0.23, "r²SCAN+rVV10": 0.34, "optB88-vdW": -0.09, "RPBE": 2.58, "range": "2.67 eV, 330% of their mean size (0.43 eV without RPBE)", "signs": "differ"}, "in_rev-vdW-DF2": {"bonded": "Hf to 4 Hf and 1 N; Cl to 1 Hf; N to 1 Hf", "bonds_to_the_slab_Å": {"Hf1–N(s)": [2.24], "Hf1–Hf(s)": [3.12, 3.2, 3.22, 3.3], "Cl12–Hf(s)": [2.6], "N13–Hf(s)": [2.22]}, "own_bonds_Å": {"Hf1–C2": 2.46, "Hf1–C4": 2.5, "C2–C4": 1.42, "Hf1–C6": 2.51, "C4–C6": 1.42, "Hf1–C8": 2.48, "C6–C8": 1.42, "Hf1–C10": 2.44, "C2–C10": 1.44, "C8–C10": 1.43, "Hf1–Cl12": 2.54, "Hf1–N13": 2.23}, "bader_charge_e": -0.43, "bader_charges_e": {"Hf1": 1.63, "C2": -0.18, "C4": -0.15, "C6": -0.14, "C8": -0.15, "C10": -0.24, "Cl12": -0.74, "N13": -1.31}, "work_function_eV": {"clean": 2.87, "with_it": 2.88}, "d_band_centre_of_the_bonded_atoms_when_clean_eV": 1.44, "largest_move_of_a_slab_atom_Å": 0.15, "wavenumbers_cm-1": "42 57 66 71 76 96 124 157 193 254 268 272 294 389 444 513 584 592 636 671 728 754 767 806 825 845 863 973 983 1035 1047 1095 1230 1326 1351 1401 1408 1487 3041 3119 3122 3132 3144 3327 3426", "structure_Å": "Hf1 0.00 0.00 2.20; C2 -2.21 -0.48 3.18; H3 -3.13 -0.17 2.69; C4 -1.51 0.24 4.18; H5 -1.76 1.23 4.54; C6 -0.42 -0.56 4.62; H7 0.32 -0.28 5.37; C8 -0.44 -1.77 3.88; H9 0.27 -2.60 3.98; C10 -1.54 -1.73 2.97; H11 -1.93 -2.59 2.41; Cl12 1.10 2.26 2.58; N13 2.08 -0.82 2.22; H14 2.19 -1.69 2.74; H15 2.74 -0.15 2.63; Hf(s) 2.16 -0.92 0.00; Hf(s) -0.92 -1.94 -0.06; Hf(s) 1.14 2.16 -0.02; Hf(s) -1.95 1.14 -0.06; N(s) 0.14 0.12 -0.02"}, "run_times": ["a search for a fragment's poses with the learned potential PET-MAD (95 atoms): 934 s on 16 vCPUs (Intel Xeon).", "relaxations with a learned potential, and not DFT (95 atoms): 32 s on one shared H100.", "rev-vdW-DF2 relaxation of a slab, 5 runs (80 to 95 atoms): 41 to 1,378 s each on 16 vCPUs (AMD EPYC, Intel Xeon).", "rev-vdW-DF2 single point on a slab, with a search for lower electronic states, 3 runs (80 to 95 atoms): 50 to 916 s each on 16 vCPUs (AMD EPYC, Intel Xeon).", "r²SCAN+rVV10 single point on a slab, with a search for lower electronic states, 2 runs (80 to 95 atoms): 185 to 193 s each on 16 vCPUs (AMD EPYC).", "optB88-vdW single point on a slab, with a search for lower electronic states, 2 runs (80 to 95 atoms): 68 to 83 s each on 16 vCPUs (AMD EPYC).", "RPBE single point on a slab, with a search for lower electronic states, 2 runs (80 to 95 atoms): 60 to 252 s each on 16 vCPUs (AMD EPYC, Intel Xeon).", "rev-vdW-DF2 force constants of an adsorbate by finite differences in the DFT code, 3 runs (95 atoms): 578 to 1,070 s each on 16 vCPUs (AMD EPYC, Intel Xeon)."]}